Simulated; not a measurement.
{"formula": "GdWO4Cl", "space_group": "C2/m", "property": "band gap and magnetic moments under pressure", "method": {"name": "r²SCAN, from cells of slightly less and more volume with the shape and atoms relaxed, at 0 K", "program": "dft", "known_error": "In our tests of r²SCAN on nine mostly stiff crystals without moments, the gap's dE/d ln V was on average 1.0 eV from the measured one and its dE/dP 7 meV per GPa, though a soft crystal's error per GPa can be many times that, and those tests say nothing of a magnet's slopes."}, "notes": ["The slopes leave out spin–orbit coupling, which can change them.", "The remaining notes are on the crystal's structure and ground state.", "In a wide-gap oxide of Ti, V, Nb, Ta, Mo or W, the gap in r²SCAN is typically 0 to 15% below the measured edge of absorption, by our tests.", "r²SCAN can choose the wrong magnetic order, or give one to a crystal that really has none."], "caution": "Some of these results are doubtful; see the notes after them.", "structure": {"cell": {"a": 10.356, "b": 7.347, "c": 6.916, "beta": 107.36}, "sites": [["Gd", "4i", 0.2227, 0, 0.1154], ["W", "4i", 0.3632, 0, 0.7338], ["O", "4i", 0.2968, 0, 0.4686], ["O", "4i", 0.4582, 0, 0.1968], ["O", "8j", 0.1987, 0.3114, 0.155], ["Cl", "4i", 0.0106, 0, 0.764]], "relaxed_in": "r²SCAN", "starting_structure": "a calculated one from the Materials Project"}, "values": {"gap_slope_with_pressure_meV_per_GPa": 4.2, "gap_slope_with_log_volume_eV": -0.31, "least_direct_gap_slope_with_log_volume_eV": null, "log_moment_slope_with_log_volume": 0.01, "hydrostatic_bulk_modulus_GPa": 73.8}, "ground_state": {"method": "r²SCAN", "program": "dft", "energy_above_hull_meV_per_atom": 0, "band_gap_eV": 3.69, "band_gap_with_spin_orbit_eV": 3.66, "magnetic_order": "antiferromagnetic", "kind_of_order_is_decided_in_this_method": false}, "notes_on_the_results": {"notes": ["With 2% less and more volume (steps of 0.02 in ln V), and the shape and atoms relaxed, in the same magnetic order, the pressure changes by +1.53 and −1.42 GPa, which is a bulk modulus of 73.8 GPa. Each 1% of volume changes a by 0.23%, b by 0.34% and c by 0.41%, and the angles too.", "The r²SCAN gap changes by +7 meV when squeezed and by −5 meV when stretched, so dE/d ln V is −0.31 eV and dE/dP is 4.2 meV per GPa.", "The least direct gap changes by +38 meV when squeezed and by −56 meV when stretched. Those make no single slope. The squeezed side alone gives a dE/d ln V of −1.89 eV and the stretched side −2.80, and neither counts as a result.", "The integral of the spin density's size, which is 1.01 μB per atom, changes by −0.01% when squeezed and by +0.01% when stretched, so d ln m/d ln V is 0.01.", "A slope of under 1 eV in the volume is within the method's error, so even its sign is unsure.", "The remaining notes are on the crystal's structure and ground state.", "The magnetic order is undecided, since the lowest states are too close to rank with confidence.", "The gap depends on the order: in r²SCAN and on the same k-points, another state, with a net moment of 7.0 μB per formula unit, has a gap that is 0.07 eV narrower."]}, "run_times": {"this_property": ["r²SCAN relaxation in a fixed cell, 9 runs (14 atoms, 180 k-points, spin-polarised): from 34 s (4 steps) to 1.8 min (6 steps) on 16 vCPUs (AMD EPYC), summing to 9.5 min.", "r²SCAN single point with band energies, 3 runs (14 atoms, 180 k-points, spin-polarised): from 31 s to 64 s (both of those: bands at 46 k-points) on 16 vCPUs, summing to 2.2 min.", "Together these used 3.1 vCPU-hours."]}}